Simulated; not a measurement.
{"formula": "Sc5Sn3Si", "space_group": "P6_3/mcm", "property": "surface energy and work function", "of": {"face": "(1 0 -1 1)", "termination": "half a plane of Sc2Si, with Sn at 0.68 Å beneath it as cut"}, "method": {"name": "r²SCAN on a slab", "program": "dft", "known_error": "In our r²SCAN tests on four faces of Fe and Ni, work functions were 0.25 to 1.0 eV too low, and Fe's mean surface energy matched measurement; other magnets' are untested."}, "notes": ["The slab was started in the crystal's magnetic order, and no other was tried at the face.", "The surface stress is rough: in our test on one face of a metal, it went from 0.8 to 1.9 N/m with the mesh and the thickness.", "The cut leaves half of one plane on each side, and a face that ends in a whole plane can have very different values.", "The slab is bare and stoichiometric. A learned potential (PET-OMat) chose its cut and starting positions, from which r²SCAN relaxed it. A reconstruction may have been missed, and no other thickness was tried.", "The values leave out spin–orbit coupling."], "caution": "The crystal's structure or ground state is in some doubt; see the notes after the results.", "values": {"surface_energy_J_per_m2": 1.25, "work_function_eV": 3.59, "tensile_surface_stress_averaged_over_directions_N_per_m": 0.9, "outer_atoms_move_out_from_slab_middle_A": {"Sc": {"least": -0.26, "greatest": -0.08}, "Si": -0.01}}, "structure": {"cell": {"a": 8.688, "c": 6.027}, "sites": [["Sc", "4d", "1/3", "2/3", 0], ["Sc", "6g", 0.2516, 0, 0.25], ["Sn", "6g", 0.6063, 0, 0.25], ["Si", "2b", 0, 0, 0]], "relaxed_in": "r²SCAN", "starting_structure": "a guess, made by putting other elements into another crystal's structure, and relaxing or resizing it with learned potentials", "slab": {"atoms": 108, "thickness_A": 14.1, "surface_cell": {"a": 10.57, "b": 16.21, "gamma": 77.8}}}, "ground_state": {"method": "r²SCAN", "program": "dft", "energy_above_hull_meV_per_atom": 0, "magnetic_order": "antiferromagnetic"}, "notes_on_the_results": {"notes": ["The cut breaks 20.3 Sc–Sn (3.00 to 3.26 Å), 11.9 Sc–Sc (3.01 to 3.64 Å) and 3.6 Sc–Si (2.66 Å) bonds per nm², besides 3.6 Sn–Sn (3.53 Å) contacts, for the two new faces together.", "Another cut of this face gives 1.26 J/m², as the mean of its two sides.", "The remaining notes are on the crystal's structure and ground state.", "DFT often gives a metal weak moments that the real one lacks, so this one's may not be real."]}, "run_times": {"this_property": ["The learned potential PET-OMat, first guess at the structure, which DFT may not use (36 atoms): 11 s on 4 vCPUs (AMD EPYC).", "The learned potential PET-OMat, screening and relaxations of candidate slabs, 6 runs: from 8 s (at most 96 atoms) to 2.4 min (at most 96 atoms, 5 faces) on 16 vCPUs, summing to 8.0 min.", "r²SCAN relaxation in a fixed cell, 3 runs (spin-polarised, cell with vacuum): from 3.2 min (36 atoms, 30 k-points, 4 steps) to 10 min (72 atoms, 15 k-points, 5 steps) on 16 vCPUs, summing to 20 min.", "r²SCAN relaxation in a fixed cell, 2 runs (108 atoms, 12 k-points, spin-polarised, cell with vacuum): 13 min (7 steps) and 30 min (6 steps) on 32 vCPUs (Intel Xeon).", "r²SCAN single point, 6 runs (spin-polarised): from 86 s (36 atoms, 315 k-points) to 15 min (72 atoms, 28 k-points, cell with vacuum) on 16 vCPUs, summing to 36 min.", "r²SCAN single point, 2 runs (108 atoms, 24 k-points, spin-polarised, cell with vacuum): 19 min each on 32 vCPUs (Intel Xeon).", "Together these used 60 vCPU-hours.", "These runs were for 5 cuts of its faces together."]}}